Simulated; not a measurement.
{"formula": "LaNiGa", "space_group": "P2_1/c", "property": "electric field gradients and quadrupole couplings", "method": {"name": "r²SCAN", "program": "our DFT code", "known_error": "In our tests on 74 crystals, 83 quadrupole couplings of various elements lay typically 10% from the measured ones, and within 25% four times in five, though small ones can be far off."}, "notes": ["The gradients are for atoms at rest. Vzz is the tensor's principal value of largest size. A coupling is the size of eQVzz/h, for the isotope's tabulated quadrupole moment Q (Stone, IAEA, INDC(NDS)-0833, 2021).", "The gradient at Ni is less sure than the known error says. In our repeats of gradients over 0.3 × 10²¹ V/m² that passed our other checks, our DFT code's and VASP's sizes differed by over a quarter at 17 of 48 sites of Ni and 12 of 44 of Ir, against 4% of all others."], "caution": "Some of these results are doubtful; see the notes after them.", "values": {"sites": {"La": {"Vzz_1e21_V_per_m2": 9.29, "asymmetry": 0.37, "isotope": "139La", "quadrupole_coupling_size_MHz": 46.3, "highest_NQR_line_MHz": 9.77}, "Ni": {"Vzz_1e21_V_per_m2": 9.46, "asymmetry": 0.19, "isotope": "61Ni", "quadrupole_coupling_size_MHz": 37.1, "highest_NQR_line_MHz": 18.6}, "Ga": {"Vzz_1e21_V_per_m2": -8.44, "asymmetry": 0.67, "Vzz_axis": "at 22° to its shortest bond (to Ni)", "isotope": "69Ga", "quadrupole_coupling_size_MHz": 34.9, "highest_NQR_line_MHz": 18.7}}}, "structure": {"cell": {"a": 5.987, "b": 6.379, "c": 7.963, "beta": 124.98}, "sites": [["La", "4e", 0.2043, 0.1395, 0.4104], ["Ni", "4e", 0.3672, 0.6087, 0.3338], ["Ga", "4e", 0.2749, 0.6334, 0.5879]], "relaxed_in": "r²SCAN", "starting_structure": "a calculated one from the Materials Project"}, "ground_state": {"method": "r²SCAN", "program": "our DFT code", "energy_above_hull_meV_per_atom": 0, "magnetic_order": "none"}, "notes_on_the_results": {"notes": ["By Löwdin's projections, Ga's p orbital along the axis of Vzz holds 0.91 electrons, and the two across it 0.79 each on average. These counts move charge from anions to cations, so they compare only between sites with like neighbours, and to about 0.03 electron. In our tests an imbalance of under 0.2 electron followed the gradient poorly.", "At La and Ni, a coarser mesh of k-points may change the gradient by up to a quarter, or by 0.04 × 10²¹ V/m² where it is small.", "The remaining notes are on the crystal's structure and ground state.", "Learned potentials relaxed some other structures of this formula and put them higher, and DFT didn't calculate them, so one may still be lower."]}, "run_times": {"this_property": ["Our DFT code, r²SCAN single point with electric field gradients, 2 runs (12 atoms): 13 s (360 k-points) and 30 s (720 k-points) on 16 vCPUs (AMD EPYC).", "Our DFT code, r²SCAN single point (12 atoms, 360 k-points): 21 s on 16 vCPUs (AMD EPYC).", "Together these used 17 vCPU-minutes."]}}